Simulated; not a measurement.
{"formula": "Cr3Ge", "space_group": "Pm-3n", "property": "surface energy and work function", "of": {"face": "(2 1 1)", "termination": "Cr, with CrGe at 0.46 Å beneath it as cut"}, "method": {"name": "r²SCAN on a slab", "program": "dft", "known_error": "In our r²SCAN tests on four faces of Fe and Ni, work functions were 0.25 to 1.0 eV too low, and Fe's mean surface energy matched measurement; other magnets' are untested."}, "notes": ["The slab was started in the crystal's magnetic order, and no other was tried at the face.", "The surface stress is rough: in our test on one face of a metal, it went from 0.8 to 1.9 N/m with the mesh and the thickness.", "The moments are sizes, for each element's outermost atoms, however deep those lie. Each is within a sphere whose radius is about 0.4 of its atom's shortest bond, so a change in that bond at the face changes the value by that alone.", "The cut breaks 37.2 Cr–Cr (2.34 to 2.88 Å) and 29.8 Cr–Ge (2.60 to 2.63 Å) bonds per nm², for the two new faces together.", "The slab is bare and stoichiometric. A learned potential (PET-OMat) chose its cut and starting positions, from which r²SCAN relaxed it. A reconstruction may have been missed, and no other thickness was tried.", "The remaining notes are on the crystal's structure and ground state.", "r²SCAN puts the magnetic metals Cr, Fe and Co too low in energy beside many of their compounds, so one that has been made can seem unstable, most of all where that element is among its competing phases.", "r²SCAN can give a metal moments that are too large, or that the real one lacks, and can choose the wrong order."], "caution": "The crystal's structure or ground state is in some doubt; see the notes after the results.", "structure": {"cell": {"a": 4.676}, "sites": [["Cr", "6c", 0.25, 0, 0.5], ["Ge", "2a", 0, 0, 0]], "relaxed_in": "r²SCAN", "starting_structure": "a calculated one from the Materials Project", "slab": {"atoms": 48, "thickness_A": 11.4, "surface_cell": {"a": 6.59, "b": 8.16, "gamma": 90.0}}}, "values": {"surface_energy_J_per_m2": 1.46, "work_function_eV": 4.04, "tensile_surface_stress_averaged_over_directions_N_per_m": -0.7, "outer_atoms_move_out_from_slab_middle_A": {"Cr": 0.02}, "moment_within_spheres_of_topmost_atoms_μB": {"Cr": 3.33}, "their_moment_within_spheres_in_the_crystal_μB": {"Cr": 2.05}}, "ground_state": {"method": "r²SCAN", "program": "dft", "energy_above_hull_meV_per_atom": 37, "magnetic_order": "antiferromagnetic"}, "notes_on_the_results": {"notes": ["The remaining notes are on the crystal's structure and ground state.", "In its magnetic order, a distortion strains the crystal by up to 0.8% and shifts atoms by up to 0.01 Å, which is averaged out in the structure that is given."]}, "run_times": {"this_property": ["The learned potential PET-OMat, first guess at the structure, which DFT may not use (8 atoms): 8 s on 4 vCPUs (Intel Xeon).", "The learned potential PET-OMat, screening and relaxations of candidate slabs, 3 runs (at most 96 atoms): from 40 s (1 face) to 2.8 min (8 faces) on 16 vCPUs (AMD EPYC), summing to 4.3 min.", "r²SCAN relaxation in a fixed cell, 6 runs (spin-polarised, cell with vacuum): from 9.3 min (24 atoms, 64 k-points, 7 steps) to 2.0 h (48 atoms, 36 k-points, 9 steps) on 16 vCPUs, summing to 6.0 h.", "r²SCAN single point, 10 runs (spin-polarised): from 3.5 min (8 atoms, 2,016 k-points) to 36 min (32 atoms, 108 k-points, cell with vacuum) on 16 vCPUs, summing to 2.3 h.", "r²SCAN single point (64 atoms, 60 k-points, spin-polarised, cell with vacuum): 38 min on 32 vCPUs (AMD EPYC).", "Together these used 153 vCPU-hours.", "These runs were for 6 cuts of its faces together."]}}